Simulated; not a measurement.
{"formula": "VCl2F", "space_group": "C2/m", "property": "magnetic ground state among collinear orders", "method": {"name": "r²SCAN+U+rVV10 (U = 1 eV on V)", "program": "dft", "known_error": "On oxides and halides with a U in our tests, it told rightly whether a magnet has a net moment or is an antiferromagnet in 158 of 184, missed measured ordered moments by 0.3 μB on average, and gave an order to 10 of 11 that really have none. Its competing phases and elements may have used any of our builds. Put on one zero, their energies agreed within 0.13 meV per atom in nine of ten, but about one magnetic run in fifty ended in another state."}, "notes": ["The moments are spins alone, and a site's is that within a sphere whose radius is about 0.4 of its atom's shortest bond.", "In our tests on five chlorides and bromides, the gap in r²SCAN with a U was up to 1.5 eV too narrow. We have tested no fluoride, whose gap may be several eV too narrow.", "With a U, an order of the d orbitals can distort a crystal far more than it really does."], "caution": "Some of these results are doubtful; see the notes after them.", "structure": {"cell": {"a": 12.128, "b": 3.851, "c": 6.906, "beta": 105.18}, "sites": [["V", "4i", 0.4999, 0, 0.2523], ["Cl", "4i", 0.3581, 0, 0.4272], ["Cl", "4i", 0.3608, 0, 0.9285], ["F", "4i", 0, 0, 0.7471]], "relaxed_in": "r²SCAN+U+rVV10 (U = 1 eV on V)", "starting_structure": "a guess, made by putting other elements into another crystal's structure, and relaxing or resizing it with learned potentials"}, "values": {"magnetic_order": "antiferromagnetic", "kind_of_order_is_decided_in_this_method": true, "net_moment_μB_per_formula_unit": 0.0, "site_moments_μB": {"V": [1.51, -1.51]}, "list_of_orders": [{"order": "spins opposed in none of the V–V pairs at 3.47 Å, all at 3.86 Å and half at 6.34 Å", "energy_meV_per_magnetic_atom": -14.4}, {"order": "the ground state's order (spins opposed in half of the V–V pairs at 3.47 Å, all at 3.86 Å and half at 6.34 Å)", "energy_meV_per_magnetic_atom": -12.9}, {"order": "spins opposed in all of the V–V pairs at 3.47 Å, all at 3.86 Å and half at 6.34 Å", "energy_meV_per_magnetic_atom": -10.4}, {"order": "parallel spins", "energy_meV_per_magnetic_atom": 0}]}, "ground_state": {"method": "r²SCAN+U+rVV10", "program": "dft", "energy_above_hull_meV_per_atom": 0}, "notes_on_the_results": {"notes": ["By their coarse meshes of k-points, the list's energies can be several meV off.", "The crystal's relaxation began in space group C2/m with 4 atoms in the primitive cell, and didn't keep that symmetry.", "Spins are opposed in all of the V–V pairs at 3.42 Å and in none at 3.48 Å. The spins form (−1 1 1) layers 1.7 Å apart, two up and two down. The pairs that F bridges at over 140° are V–F–V at 3.85 Å (180°), all opposed.", "This is the lowest state found from 14 collinear starts. The list's distances and energies, per V, are from rougher runs with fewer k-points, on the structure relaxed from parallel spins. With the two compared states relaxed and with the full k-points, this state lies 15.6 meV per V below parallel spins. The order that is lowest in the list ends 1.0 meV per V above this one. The list leaves out further states, from +0.3 up.", "The electrons with a U may settle in several states, and this is the lowest that a search found in this cell. The orbitals with a U have less symmetry than the starting structure, and the atoms were free to follow."]}}